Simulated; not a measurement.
{"formula": "TiCoSb", "space_group": "F-43m", "property": "sound speeds, the Debye temperature, and rough estimates of the thermal conductivity", "method": {"name": "Christoffel's equation for sound, starting from the crystal as relaxed in LAK", "program": "VASP 6.6.1", "run_in": "LAK", "by_quantity": ["Debye temperature, longitudinal speed of sound, transverse speed of sound: LAK, from the elastic constants"], "in_general": "The elastic constants, from strained cells in the ground state's own method, give the speeds and the Debye temperature. Cahill's model gives the conductivity of a glass, and Slack's formula a rough one for the crystal, with no scattering calculated and the anharmonicity guessed from Poisson's ratio. In our test on 51 measured crystals, with r²SCAN's elastic constants, Slack's was typically off by a factor of 2.6, either way. The ground state's own program gives the stresses. Our own scripts fit the elastic constants to them, and apply the published formulas."}, "values": {"longitudinal_sound_speed_of_a_polycrystal_in_km/s": 5.98, "shear_sound_speed_of_a_polycrystal_in_km/s": 3.44, "Debye_mean_of_the_sound_speeds_in_km/s": 3.81, "highest_sound_speed_in_any_direction_in_km/s": 6.18, "lowest_sound_speed_in_any_direction_in_km/s": 3.27, "acoustic_impedance_of_a_polycrystal_in_MRayl": 43.4, "Debye_temperature_from_the_elastic_constants_in_K": 438, "least_lattice_thermal_conductivity_at_300_K_by_Cahill's_model_in_W/(m_K)": 0.93, "lattice_thermal_conductivity_at_300_K_by_Slack's_formula_in_W/(m_K)": 37.1}, "structure": {"cell": {"a": 5.933}, "sites": [["Ti", "4a", 0, 0, 0], ["Co", "4c", 0.25, 0.25, 0.25], ["Sb", "4b", 0.5, 0.5, 0.5]], "relaxed_in": "LAK", "starting_structure": "a calculated one from the Materials Project"}, "notes_on_the_results": {"notes": ["Sound, from the elastic constants by VASP's LAK: in a polycrystal 5.98 km/s lengthwise and 3.44 in shear, from a bulk modulus of 145 GPa, a shear modulus of 85.9 GPa and a density of 7.27 g/cm³. Its acoustic impedance is 43.4 MRayl.", "The three waves' speeds in km/s are 6.18, 3.27 and 3.27 along a. Over all directions they range from 3.27 to 6.18.", "Debye temperature: 438 K, from a mean speed of 3.81 km/s, which is over the single crystal's directions and weights the slowest waves most.", "Cahill's model gives 0.93 W/(m K) at 300 K for the conductivity that its lattice would have as a glass, which is roughly the least that it could have.", "Slack's formula gives 37 W/(m K) at 300 K, for 3 atoms in the primitive cell and a Grüneisen parameter of 1.51, which is only guessed from Poisson's ratio, 0.25. No scattering of phonons was calculated."]}, "run_times": {"this_calculation": ["The learned potential PET-OMat, finite-difference Hessian to precondition DFT's relaxation, 2 runs (3 atoms): 9 s each on 4 vCPUs (AMD EPYC).", "VASP, LAK relaxation in a fixed cell for the elastic constants, 2 runs (3 atoms, 7×7×7 k-mesh, 4 steps): 5.2 to 5.8 min each on 4 vCPUs (AMD EPYC).", "Together these used 46 vCPU-minutes."]}}